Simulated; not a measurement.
{"formula": "Se2S", "space_group": "P1", "property": "electronic permittivity and Born charges", "method": {"name": "HSE06 perturbation theory, with the ions held, on the structure from r²SCAN+rVV10", "program": "dft", "known_error": "In our tests of HSE06 on 19 crystals without moments, the electronic permittivity was typically 2% from the measured one, and at worst 35% too low."}, "notes": ["The indices and the reflectance, at normal incidence, hold well below the gap and above the vibrations, and the polarisability is by Clausius and Mossotti's relation. A single permittivity is a mean over directions, and the single index and the reflectance follow from the mean electronic permittivity. The principal indices are listed lowest first, and the birefringence is their spread.", "Tensors have x along a and y in the plane of a and b, and a Born tensor is that of the atom at its site's listed position, with a row for each direction of the field. An element's sites are numbered in the structure's order.", "The structure's stability wasn't tested in HSE06.", "The remaining notes are on the crystal's structure and ground state.", "The gap in r²SCAN+rVV10 is typically 20 to 30% too narrow, by our tests."], "caution": "Some of these results are doubtful; see the notes after them.", "values": {"electronic_permittivity": 5.47, "refractive_index": 2.34, "principal_refractive_indices": [2.027, 2.196, 2.737], "birefringence": 0.71, "reflectance_below_the_gap": 0.161, "electronic_polarisability_Å3_per_formula_unit": 12.6, "electronic_permittivity_tensor": [[5.97, -0.12, -1.68], [-0.12, 4.83, 0.13], [-1.68, 0.13, 5.62]], "born_charges_e": [{"site": "Se1", "mean": 0.21, "tensor": [[-0.09, -0.14, 0.05], [0.13, 0.31, -0.3], [-0.11, 0.01, 0.4]]}, {"site": "Se2", "mean": -0.04, "tensor": [[0.12, 0.18, 0.09], [0.32, -0.16, -0.14], [0.07, 0.03, -0.07]]}, {"site": "Se3", "mean": 0.27, "tensor": [[0.49, -0.13, -0.07], [-0.17, 0.33, 0.01], [0.06, -0.1, -0.02]]}, {"site": "Se4", "mean": 0.06, "tensor": [[0.04, -0.16, -0.27], [-0.3, -0.1, -0.17], [-0.03, 0.08, 0.25]]}, {"site": "S1", "mean": -0.28, "tensor": [[-0.31, -0.02, -0.05], [0.17, -0.19, 0.27], [-0.04, -0.01, -0.34]]}, {"site": "S2", "mean": -0.22, "tensor": [[-0.25, 0.27, 0.25], [-0.15, -0.19, 0.33], [0.05, -0.02, -0.22]]}]}, "structure": {"cell": {"a": 5.68, "b": 5.726, "c": 5.584, "alpha": 81.74, "beta": 88.68, "gamma": 78.94}, "sites": [["Se", "1a", 0, 0, 0], ["Se", "1a", 0.0288, 0.5848, 0.1151], ["Se", "1a", 0.4522, 1.001, 0.5598], ["Se", "1a", 0.631, 0.5391, 0.1909], ["S", "1a", 0.0604, 0.0471, 0.6067], ["S", "1a", 0.5773, 0.6106, 0.5678]], "relaxed_in": "r²SCAN+rVV10", "starting_structure": "a calculated one from the Alexandria database"}, "ground_state": {"method": "r²SCAN+rVV10", "program": "dft", "energy_above_hull_meV_per_atom": 59, "magnetic_order": "none"}, "notes_on_the_results": {"notes": ["Those differ slightly, which adds to the error of any difference between the runs, and can by itself fail a check.", "The field's k-mesh was a little too coarse. So HSE06's response is corrected by two thirds of the change that r²SCAN shows from that mesh to a converged one, since HSE06's electronic permittivity changed by about that share in our tests. Uncorrected, the mean electronic permittivity is 5.33.", "Where the gap without exact exchange is narrow or closed, as it is here, HSE06's electronic permittivity can be far off.", "The remaining notes are on the crystal's structure and ground state.", "The crystal's relaxation moved far from the starting structure.", "Another structure of this formula, one built by analogy with a form of TeSe₂, in space group C2, lies 24 meV per atom below the crystal."]}, "run_times": {"this_property": ["HSE06 single point (6 atoms, 48 k-points): 20 s on 16 vCPUs (AMD EPYC).", "HSE06 DFPT permittivity and Born charges with their ground state (6 atoms, 48 k-points): 12 min on 16 vCPUs (AMD EPYC).", "r²SCAN DFPT permittivity and Born charges with their ground state (6 atoms, 48 k-points): 53 s on 16 vCPUs (AMD EPYC).", "r²SCAN DFPT permittivity and Born charges with their ground state (6 atoms, 144 k-points, further k-points of its own for the field's response): 60 s on 16 vCPUs (AMD EPYC).", "Together these used 3.7 vCPU-hours."]}}